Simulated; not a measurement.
{"formula": "Sr2CaAu", "space_group": "Pnma", "property": "electric field gradients and quadrupole couplings", "method": {"name": "r²SCAN", "program": "dft", "known_error": "These runs use's own PAW data, which differ from the ground state's."}, "notes": ["The gradients are for atoms at rest. Vzz is the tensor's principal value of largest size. A coupling is the size of eQVzz/h, for the isotope's tabulated quadrupole moment Q (Stone, IAEA, INDC(NDS)-0833, 2021).", "Spin–orbit coupling is left out, which can move the gradients at and beside Au. In our tests it moved some heavy elements' by next to nothing, and Bi's in Bi₂Se₃ by over half."], "caution": "Some of these results are doubtful; see the notes after them.", "values": {"sites": {"Sr": {"Vzz_1e21_V_per_m2": 2.7, "asymmetry": 0.64, "isotope": "87Sr", "quadrupole_coupling_size_MHz": 19.9, "highest_NQR_line_MHz": 3.21}, "Ca": {"Vzz_1e21_V_per_m2": -2.49, "asymmetry": 0.13, "isotope": "43Ca", "quadrupole_coupling_size_MHz": 2.46, "highest_NQR_line_MHz": 0.526}, "Au": {"Vzz_1e21_V_per_m2": -13.1, "asymmetry": 0.76, "Vzz_axis": "along b", "isotope": "197Au", "quadrupole_coupling_size_MHz": 173, "highest_NQR_line_MHz": 94.5}}}, "structure": {"cell": {"a": 8.002, "b": 10.584, "c": 7.261}, "sites": [["Sr", "8d", 0.1733, 0.0688, 0.173], ["Ca", "4c", 0.0455, 0.25, 0.6619], ["Au", "4c", 0.3736, 0.25, 0.4707]], "relaxed_in": "r²SCAN", "starting_structure": "a calculated one from the Alexandria database"}, "ground_state": {"method": "r²SCAN", "program": "dft", "energy_above_hull_meV_per_atom": null, "magnetic_order": null}, "notes_on_the_results": {"notes": ["By Löwdin's projections in the DFT code, Au's d orbitals hold 9.68 electrons, and dxy + dx²−y² − (dxz + dyz)/2 − dz² is −0.01, with z along the axis of Vzz. These counts move charge from anions to cations, so they compare only between sites with like neighbours, and to about 0.03 electron. A positive imbalance makes Vzz more positive, but uneven p orbitals, which aren't counted, often outweigh it.", "The gradient at Au is less sure than the known error says. Those of linear gold(I) were 11 to 38% too small, and those of square-planar gold(III) up to 1.9 mm/s off, most of all where the measured one is near zero.", "At Sr and Ca, a coarser mesh of k-points may change the gradient by up to a quarter, or by 0.04 × 10²¹ V/m² where it is small.", "The remaining notes are on the crystal's structure and ground state.", "We don't give the energy above the hull, which is in doubt."]}, "run_times": {"this_property": ["r²SCAN single point with electric field gradients (16 atoms, 288 k-points): 3.2 min on 4 vCPUs (Intel Xeon).", "r²SCAN single point with electric field gradients on a coarser k-mesh as a check (16 atoms, 144 k-points): 46 s on 4 vCPUs (Intel Xeon).", "r²SCAN single point (16 atoms, 144 k-points): 21 s on 16 vCPUs (AMD EPYC).", "Together these used 21 vCPU-minutes."]}}